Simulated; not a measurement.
{"formula": "Ba2Mg15Ag2", "space_group": "R-3m", "property": "electric field gradients and quadrupole couplings", "method": {"name": "r²SCAN", "program": "dft", "known_error": "In our tests on 74 crystals, 83 quadrupole couplings of various elements lay typically 10% from the measured ones, and within 25% four times in five, though small ones can be far off."}, "notes": ["The gradients are for atoms at rest. Vzz is the tensor's principal value of largest size. A coupling is the size of eQVzz/h, for the isotope's tabulated quadrupole moment Q (Stone, IAEA, INDC(NDS)-0833, 2021). A site's number counts its element's sites in the structure's order."], "caution": "Some of these results are doubtful; see the notes after them.", "structure": {"cell": {"a": 10.488, "c": 15.335}, "sites": [["Ba", "6c", 0, 0, 0.3372], ["Mg", "9d", 0.5, 0, 0.5], ["Mg", "18f", 0.2857, 0, 0], ["Mg", "18h", 0.1632, 0.8368, 0.1793], ["Ag", "6c", 0, 0, 0.0966]], "relaxed_in": "r²SCAN", "starting_structure": "a calculated one from the Alexandria database"}, "values": {"sites": {"Ba": {"Vzz_1e21_V_per_m2": null}, "Mg1": {"Vzz_1e21_V_per_m2": -0.49, "asymmetry": 0.26, "Vzz_axis": "at 38° to its shortest bond (to Mg)", "isotope": "25Mg", "quadrupole_coupling_size_MHz": 2.38, "highest_NQR_line_MHz": 0.704}, "Mg2": {"Vzz_1e21_V_per_m2": 0.77, "asymmetry": 0.67, "Vzz_axis": "at right angles to c", "isotope": "25Mg", "quadrupole_coupling_size_MHz": 3.72, "highest_NQR_line_MHz": 1.04}, "Mg3": {"Vzz_1e21_V_per_m2": -0.65, "asymmetry": 0.76, "Vzz_axis": "at right angles to c", "isotope": "25Mg", "quadrupole_coupling_size_MHz": 3.11, "highest_NQR_line_MHz": 0.857}, "Ag": {"Vzz_1e21_V_per_m2": 1.89, "asymmetry": 0.0}}}, "ground_state": {"method": "r²SCAN", "program": "dft", "energy_above_hull_meV_per_atom": 63, "magnetic_order": "none"}, "notes_on_the_results": {"notes": ["In 10²¹ V/m², Vzz comes out as under 0.005 in size at Ba. That isn't given as a value, since it changes much with the k-points.", "At Ag, a coarser mesh of k-points may change the gradient by up to a quarter, or by 0.04 × 10²¹ V/m² where it is small."]}, "run_times": {"this_property": ["r²SCAN single point with electric field gradients, 2 runs (19 atoms): 21 s (200 k-points) and 29 s (500 k-points) on 16 vCPUs (Intel Xeon)."]}}